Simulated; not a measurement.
{"formula": "V3Zn2N", "space_group": "P4_132", "property": "electric field gradients and quadrupole couplings", "method": {"name": "r²SCAN", "program": "dft", "known_error": "In our tests on 74 crystals, 83 quadrupole couplings of various elements lay typically 10% from the measured ones, and within 25% four times in five, though small ones can be far off."}, "notes": ["The gradients are for atoms at rest. Vzz is the tensor's principal value of largest size. A coupling is the size of eQVzz/h, for the isotope's tabulated quadrupole moment Q (Stone, IAEA, INDC(NDS)-0833, 2021)."], "caution": "Some of these results are doubtful; see the notes after them.", "structure": {"cell": {"a": 6.521}, "sites": [["V", "12d", 0.125, 0.2122, 0.4622], ["Zn", "8c", 0.0731, 0.0731, 0.0731], ["N", "4a", 0.375, 0.375, 0.375]], "relaxed_in": "r²SCAN", "starting_structure": "a calculated one from the Materials Project"}, "values": {"sites": {"V": {"Vzz_1e21_V_per_m2": 6.5, "asymmetry": 0.27, "Vzz_axis": "at 75° to its shortest bond (to N)", "isotope": "51V", "quadrupole_coupling_size_MHz": 8.18, "highest_NQR_line_MHz": 1.74}, "Zn": {"Vzz_1e21_V_per_m2": -1.87, "asymmetry": 0.0, "isotope": "67Zn", "quadrupole_coupling_size_MHz": 5.51, "highest_NQR_line_MHz": 1.65}, "N": {"Vzz_1e21_V_per_m2": -0.45, "asymmetry": 0.0, "isotope": "14N", "quadrupole_coupling_size_MHz": 0.22, "highest_NQR_line_MHz": 0.165}}}, "ground_state": {"method": "r²SCAN", "program": "dft", "energy_above_hull_meV_per_atom": 0, "magnetic_order": "none"}, "notes_on_the_results": {"notes": ["By Löwdin's projections, V's d orbitals hold 4.06 electrons, and dxy + dx²−y² − (dxz + dyz)/2 − dz² is +0.06, with z along the axis of Vzz. These counts move charge from anions to cations, so they compare only between sites with like neighbours, and to about 0.03 electron. A positive imbalance makes Vzz more positive, but uneven p orbitals, which aren't counted, often outweigh it.", "At Zn and N, a coarser mesh of k-points may change the gradient by up to a quarter, or by 0.04 × 10²¹ V/m² where it is small."]}, "run_times": {"this_property": ["r²SCAN single point with electric field gradients, 2 runs (24 atoms): 13 s (500 k-points) and 21 s (686 k-points) on 16 vCPUs (AMD EPYC).", "r²SCAN single point (24 atoms, 500 k-points): 20 s on 16 vCPUs (AMD EPYC).", "Together these used 14 vCPU-minutes."]}}